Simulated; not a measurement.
{"material": "amorphous Sn₆₇Ga₂₈Si₅ oxide", "family": "amorphous oxide semiconductors", "design": {"base": "Sn", "second": "Ga", "second_percent": 28, "third": "Si", "third_percent": 5, "fourth": null, "fourth_percent": 0}, "nominal_atomic_percent": {"Ga": 9.79, "O": 65.03, "Si": 1.75, "Sn": 23.43}, "method": "One cell of this glass, which learned potentials quenched from the melt and DFT then relaxed. One cell's values scatter about the glass's. Springs kept the hot anions from pairing. So fast a quench leaves more disorder than a real glass has, and the composition may really crystallise or unmix. VASP then calculated the cells in r²SCAN+rVV10 at one k-point, without spin. A cell counts as relaxed if no force is over 0.15 eV/Å. A learned potential proposes how the ions follow a strain or a field, and directions in which it slides are pinned. That can leave one cell's modulus a fifth too high. The moduli are Voigt's averages, an upper bound. Neighbours are counted within 1.32 times the cation's usual distance to its three nearest anions, and their means are over the cations. The mean bond length averages each kind of bond's median. The formation energy is from the elements' crystals and molecules, whose runs had their own cutoff and k-meshes, with no correction. The electrons' responses are plain r²SCAN's. ε∞ is from our DFT code, by perturbation theory on a 3×3×3 mesh, with the cells as VASP had relaxed them. The ions' part of κ is VASP's, with Born charges from a finite field at one k-point. The spectrum is VASP's, of independent electrons on a 3×3×3 mesh, with the empty bands raised by HSE06's shift. Tauc's line is fitted where α is 30,000 to 200,000 per cm, and no gap is given where it ends well below the cells' lowest transitions. The index is at 633 nm, from our DFT code's ε∞, with that spectrum's dispersion.", "check_against_measurements": {"summary": "Against measurements on dense films and bulk glasses of oxides and oxynitrides, this method's mean error, and its root-mean-square error in a change, were: density 1% low and 5% (45 cases); Young's modulus 18% low and 21% (29 cases); index 1% high and 3% (34 cases); dielectric constant κ 3% low and 37% (76 cases); Tauc gap 13% low and 23% (31 cases, and 1 with no value). Over amorphous materials of all sorts, they were 1% high and 2% for 50 bond lengths, and 1% high and 13% for 53 coordination numbers. No formation energy or thermal conductivity was compared. Those cases had ε∞ from VASP's finite field at one k-point, so the index and κ with our DFT code's ε∞ haven't been compared with measurements.", "properties": {"density": {"bar": "met", "least_change_taken_as_resolved": "12%"}, "Young's modulus": {"bar": "missed, with an error in a change of 21% (23% among films), against a bar of 11% and 64% for predicting no change", "least_change_taken_as_resolved": "26%"}, "refractive index": {"bar": "missed, with an error in a change of 4.1% among films, against a bar of 3.5% and 19% for predicting no change", "least_change_taken_as_resolved": "7%"}, "dielectric constant κ": {"bar": "missed, with an error in a change of 37% (45% among films), against a bar of 15% and 90% for predicting no change", "least_change_taken_as_resolved": "57%"}, "mean bond length": {"bar": "missed, with an error in a change of 2.7% among films, against a bar of 2% and 22% for predicting no change", "least_change_taken_as_resolved": "4%"}, "mean coordination number": {"bar": "missed, with an error in a change of 13% (15% among films), against a bar of 10% and 69% for predicting no change", "least_change_taken_as_resolved": "17%"}}}, "atoms_in_the_cell": {"Ga": 10, "O": 65, "Si": 1, "Sn": 24}, "density_g_per_cm3": 6.006, "youngs_modulus_gpa": 115.303, "mean_coordination": 5.457, "mean_bond_length_angstrom": 2.021, "formation_energy_ev_per_atom": -1.817, "static_dielectric_constant": 13.118, "refractive_index": 2.05, "bulk_modulus_gpa": 108.633, "shear_modulus_gpa": 43.573, "electronic_dielectric_constant": 4.014, "hse06_gap_between_levels_at_gamma_ev": 2.404, "failures": [], "structure_from_the_learned_potential": {"cubic_cell_side_angstrom": 10.858, "positions_angstrom": {"Ga": [[5.223, 9.792, 2.337], [8.375, 4.529, 0.741], [6.538, 4.981, 9.01], [10.306, 6.99, 1.694], [1.163, 7.862, 9.811], [0.694, 4.365, 8.669], [5.76, 3.741, 2.751], [8.757, 3.903, 7.065], [2.098, 9.471, 6.937], [8.472, 7.414, 10.054]], "O": [[2.079, 1.711, 4.325], [5.849, 1.139, 8.157], [6.833, 6.927, 5.21], [4.095, 6.077, 4.622], [8.924, 7.96, 0.905], [0.99, 9.056, 5.179], [8.173, 2.281, 6.113], [6.811, 9.776, 1.541], [0.407, 6.473, 5.583], [0.734, 3.721, 10.372], [3.762, 3.069, 9.791], [1.837, 2.428, 1.402], [7.544, 4.462, 2.419], [9.512, 0.313, 1.214], [8.999, 10.809, 8.396], [2.003, 10.665, 2.57], [10.837, 8.649, 2.64], [3.299, 10.115, 5.487], [9.462, 2.564, 8.331], [5.862, 1.084, 5.226], [9.497, 6.42, 3.405], [5.106, 5.408, 1.906], [8.199, 10.777, 5.669], [5.444, 10.291, 10.019], [0.812, 0.451, 6.488], [1.596, 9.529, 10.664], [6.158, 4.127, 4.561], [0.891, 8.571, 7.971], [4.961, 2.695, 1.365], [4.97, 5.855, 9.624], [7.797, 5.689, 10.283], [9.204, 8.082, 6.284], [3.829, 2.264, 6.396], [7.266, 4.814, 7.434], [1.109, 7.209, 0.799], [7.393, 0.911, 10.228], [9.104, 4.668, 5.316], [8.538, 8.887, 3.862], [9.073, 2.795, 0.731], [2.815, 7.736, 3.206], [3.456, 0.804, 10.774], [10.137, 0.52, 3.897], [3.23, 10.519, 8.076], [10.05, 5.319, 0.986], [7.688, 1.687, 3.498], [7.4, 8.339, 8.999], [1.606, 5.988, 8.541], [6.055, 9.58, 6.928], [3.312, 7.834, 6.736], [4.721, 0.545, 2.938], [4.498, 4.975, 7.253], [2.104, 4.245, 5.639], [2.711, 5.053, 0.992], [1.608, 2.828, 8.209], [10.138, 5.055, 7.748], [10.761, 2.81, 5.907], [3.925, 9.064, 1.174], [3.12, 7.844, 9.512], [3.847, 3.604, 3.499], [5.549, 8.951, 4.078], [10.199, 7.269, 9.413], [6.299, 3.579, 10.256], [1.285, 5.344, 3.13], [10.567, 3.41, 3.028], [0.367, 0.934, 9.925]], "Si": [[7.418, 1.281, 5.061]], "Sn": [[7.017, 10.253, 8.746], [7.718, 5.504, 4.209], [4.498, 4.462, 0.177], [8.649, 9.589, 2.018], [3.262, 1.7, 2.586], [1.829, 2.339, 6.303], [9.699, 1.087, 6.854], [3.562, 6.415, 8.183], [3.56, 9.744, 10.052], [3.932, 8.129, 4.881], [4.687, 0.392, 6.666], [7.293, 8.847, 5.476], [5.405, 1.643, 10.15], [3.28, 5.731, 2.829], [10.28, 7.953, 4.53], [10.55, 7.023, 7.439], [0.223, 4.558, 4.761], [1.11, 10.844, 4.333], [9.433, 1.839, 2.572], [9.328, 1.384, 10.056], [0.83, 4.226, 1.442], [1.94, 8.872, 1.71], [1.968, 2.049, 10.134], [4.267, 4.17, 5.494]]}}, "structure_relaxed_by_dft": {"cubic_cell_side_angstrom": 10.846, "positions_angstrom": {"Ga": [[5.226, 9.78, 2.336], [8.344, 4.507, 0.716], [6.515, 4.976, 8.985], [10.291, 6.975, 1.686], [1.157, 7.848, 9.798], [0.656, 4.337, 8.648], [5.759, 3.721, 2.754], [8.727, 3.895, 7.047], [2.084, 9.466, 6.937], [8.452, 7.407, 10.041]], "O": [[2.077, 1.719, 4.319], [5.832, 1.156, 8.163], [6.83, 6.917, 5.207], [4.098, 6.073, 4.615], [8.906, 7.958, 0.9], [0.984, 9.035, 5.172], [8.155, 2.269, 6.13], [6.83, 9.808, 1.555], [0.394, 6.463, 5.58], [0.721, 3.703, 10.358], [3.765, 3.074, 9.775], [1.841, 2.428, 1.392], [7.53, 4.458, 2.407], [9.527, 0.313, 1.209], [8.993, 10.806, 8.379], [2.003, 10.658, 2.572], [10.816, 8.654, 2.632], [3.286, 10.107, 5.475], [9.472, 2.577, 8.336], [5.844, 1.085, 5.226], [9.482, 6.411, 3.401], [5.103, 5.409, 1.91], [8.187, 10.764, 5.659], [5.46, 10.245, 10.018], [0.831, 0.436, 6.493], [1.601, 9.524, 10.649], [6.158, 4.11, 4.572], [0.871, 8.56, 7.962], [4.957, 2.682, 1.359], [4.948, 5.852, 9.616], [7.776, 5.687, 10.252], [9.181, 8.081, 6.282], [3.833, 2.269, 6.39], [7.216, 4.792, 7.393], [1.117, 7.193, 0.802], [7.397, 0.915, 10.228], [9.09, 4.633, 5.282], [8.522, 8.881, 3.863], [9.066, 2.782, 0.731], [2.801, 7.73, 3.205], [3.471, 0.802, 10.756], [10.135, 0.523, 3.899], [3.232, 10.51, 8.073], [10.026, 5.3, 0.977], [7.676, 1.714, 3.503], [7.428, 8.353, 8.948], [1.595, 5.958, 8.526], [6.044, 9.581, 6.924], [3.309, 7.824, 6.733], [4.727, 0.557, 2.93], [4.481, 4.973, 7.25], [2.096, 4.248, 5.632], [2.703, 5.047, 0.982], [1.622, 2.818, 8.196], [10.099, 5.055, 7.722], [10.747, 2.792, 5.907], [3.929, 9.04, 1.176], [3.121, 7.837, 9.491], [3.833, 3.605, 3.49], [5.544, 8.942, 4.084], [10.188, 7.238, 9.417], [6.314, 3.578, 10.259], [1.278, 5.347, 3.125], [10.572, 3.392, 3.027], [0.385, 0.914, 9.904]], "Si": [[7.401, 1.284, 5.061]], "Sn": [[7.011, 10.262, 8.728], [7.705, 5.497, 4.195], [4.492, 4.461, 0.185], [8.666, 9.581, 2.022], [3.254, 1.699, 2.589], [1.836, 2.34, 6.293], [9.704, 1.092, 6.845], [3.533, 6.398, 8.174], [3.572, 9.725, 10.043], [3.921, 8.118, 4.874], [4.675, 0.395, 6.664], [7.284, 8.838, 5.475], [5.413, 1.646, 10.161], [3.272, 5.723, 2.825], [10.261, 7.943, 4.523], [10.516, 7.019, 7.434], [0.223, 4.553, 4.752], [1.12, 10.829, 4.339], [9.421, 1.838, 2.572], [9.338, 1.378, 10.048], [0.824, 4.223, 1.435], [1.934, 8.868, 1.705], [1.976, 2.045, 10.119], [4.269, 4.167, 5.488]]}}, "run_times": ["r²SCAN response to a field in our DFT code, 4 runs (100 to 103 atoms): 27 to 34 s each on one H100."]}